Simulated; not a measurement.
{"formula": "WPdPt", "space_group": "Imm2", "property": "optical response and colour of a metal", "method": {"name": "r²SCAN", "program": "dft", "known_error": "In our tests on 21 metals, its reflectance near 633 nm missed the measured one by 4 percentage points in the median, but by 19 to 28 in copper, TiN and AuAl₂, and in an earlier test by 38 in VN."}, "notes": ["The spectrum is that of independent particles, without local fields or spin–orbit coupling. The free electrons' damping isn't calculated, but taken as 0.1 eV. The transitions between bands are smeared by 0.1 eV, and their lifetimes, which would smooth peaks and dips, are left out.", "A reflectance is a flat surface's at normal incidence, and the colour is that of its mirror reflection in daylight. They and ε are means over polarisations. The film is free-standing and has that mean ε, and the sunlight is AM1.5G. The sphere is far smaller than the wavelength, and a value for a range is a mean over photon energy. The dip is the lowest clear local minimum from 390 to 750 nm, and its place is only rough.", "The lowest plasmon is taken as the first energy at which ε₁ rises through zero with an ε₂ under 2, or under 5 if that zero is sharp."], "values": {"unscreened_plasma_energy_of_free_electrons_eV": 5.57, "least_unscreened_plasma_energy_over_polarisations_eV": 3.54, "polarisation_of_plasmon_and_onset": "along a", "lowest_plasmon_eV": null, "interband_onset_eV": null, "reflectance_percent": {"450 nm": 58, "550 nm": 56, "633 nm": 57, "650 nm": 57}, "permittivity_at_633_nm": {"ε1": 8.0, "ε2": 28}, "dip_in_reflectance": {"wavelength_nm": 520, "reflectance_percent": 55}, "interband_ε2": {"0.5 eV": 31, "0.75 eV": 25, "1 eV": 30, "1.25 eV": 38, "1.5 eV": 33, "2 eV": 28, "3 eV": 27, "5 eV": 9.5}, "colour_CIELAB": {"L*": 80, "a*": 1, "b*": -1, "C*": 2}, "sunlight_absorbed_by_an_opaque_piece_percent": 39, "daylight_through_a_10_nm_film_percent": 15, "width_of_hyperbolic_range_eV": 0.1, "absorption_of_a_small_sphere_in_water_um2_per_um3": {"400 to 700 nm": 8.6, "700 to 1350 nm": 3.4}, "mean_interband_ε2_from_800_to_2500_nm": 31}, "structure": {"cell": {"a": 2.769, "b": 3.939, "c": 8.244}, "sites": [["W", "2a", 0, 0, 0], ["Pd", "2a", 0, 0, 0.3341], ["Pt", "2a", 0, 0, 0.6623]], "relaxed_in": "r²SCAN", "starting_structure": "a calculated one from the Open Quantum Materials Database"}, "ground_state": {"method": "r²SCAN", "program": "dft", "energy_above_hull_meV_per_atom": 0, "magnetic_order": "none"}, "notes_on_the_results": {"notes": ["The free electrons' plasma energy is 5.57 eV (7.4 along a, 5.1 along b and 3.5 along c). The plasmon is given for light polarised along a, where the crystal conducts best. That polarisation's ε₁ first rises through zero at 2.18 eV, but with an ε₂ of 21 that is too damped to count as a plasmon. That polarisation has no plasmon up to 24 eV.", "Up to 8 eV, the mean ε₂ of the transitions between bands has a local peak of 38 at 1.3 eV. For light polarised along a, the ε₂ of the transitions between bands is already over 1 at 0.3 eV, the lowest energy that is looked at, so no onset is given.", "At 633 nm, by axis, ε is −3.7 + 22i along a, 10 + 23i along b and 18 + 38i along c. Depending on the polarisation, it reflects 59% along a, 51% along b and 60% along c, a contrast of 8 points by the unrounded values.", "The absorption of a small sphere of it in water has no strong, clear peak between 0.5 and 5 eV, but rises to 50 μm² per μm³ by 5 eV. The sphere's plasmon needs ε₁ near −3.5 and a small ε₂.", "From 0.71 eV to 0.81 eV the crystal is hyperbolic: ε₁ is negative for one polarisation and positive for another, and in both larger in size than ε₂. The loss matters least at 0.76 eV, where ε is −52 + 41i along a, −12 + 37i along b and 22 + 17i along c. Its lower end is set by the positive ε₁, and just beyond it ε is 17 + 17i along c. Its upper end is set by the negative ε₁, and just beyond it ε is −39 + 40i along a."]}, "run_times": {"this_property": ["r²SCAN single point with independent-particle optics (3 atoms, 1,296 k-points, 56 bands, k·p interpolation between the k-points): 63 s on 4 vCPUs (AMD EPYC)."]}}